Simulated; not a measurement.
{"series": "Core levels after a step on amorphous SiO₂ with 4.1 OH per nm²: InMe₃ loses one Me after another, the first as it arrives from the gas", "what_changes": "the number of ligands already lost", "about": "These values are gathered from the members' own records, and the series may have further members that aren't given here. A pair of members is compared in the methods that have both. The methods disagree on it if two put it in opposite orders, each by more than any stated margin, and it's otherwise too close to tell if one is within that margin. Signs are counted likewise. A percentage is null where the mean size is within the margin. Agreement between methods doesn't show that they're right.", "quantities": [{"quantity": "In 3d5/2 binding energy from the clean face's vacuum level, in eV", "methods_and_checks": ["Plane-wave PAW DFT in VASP 6.6.1, as the difference of total energies with and without a core hole, corrected on a surface for the hole's periodic images. Each functional takes the same structure, which r²SCAN+rVV10 in our DFT code relaxed, mostly from a learned potential's proposal. Each element's binding energies are tied to one measured line, so the functionals' agreement on their size shows little, and it's their changes between members that test them. The runs have a frozen core, and on our test molecules r²SCAN's 2p shifts of Al, Si, P and S were on average 6 to 7% larger than all-electron PySCF's, by up to 0.6 eV, and some metals' were off by as large a share or more. A small shift whose initial- and final-state parts nearly cancel can be off by a larger one. A member with unlike atoms of an element gives the sort that its note names. Unless the quantity names an element, that atom can be of another element from one member to the next, as the one that binds comes first. Outside metals each face has its own zero, its vacuum level, so a change of binding energy between faces includes that of their potentials, and spectra wouldn't show it as it stands. Members can differ in their site and coverage, and their own records have the known errors."], "members": [{"member": "1", "note": "3d5/2 of In in CH3In, bonded to C, and to 2 O of the surface; its sort is unchecked against measurements", "r²SCAN": 451.77, "HSE06": 451.85, "PBEsol": 451.68}, {"member": "2", "note": "3d5/2 of In, bonded to 3 O of the surface; its sort is unchecked against measurements", "r²SCAN": 452.29, "HSE06": 452.41, "PBEsol": 452.13}], "agreement": {"margin": 0.1, "all methods": {"on_each_member's_sign": {"agree": 2, "disagree": 0}, "on_each_pair's_order": {"agree": 1, "disagree": 0}}, "HSE06 against r²SCAN": {"on_each_member's_sign": {"agree": 2, "disagree": 0}, "on_each_pair's_order": {"agree": 1, "disagree": 0}, "mean_difference": 0.1, "mean_absolute_difference_as_percent_of_the_mean_size": 0.0, "mean_absolute_difference_in_changes_between_members_as_percent_of_their_mean_size": 7.7}, "PBEsol against r²SCAN": {"on_each_member's_sign": {"agree": 2, "disagree": 0}, "on_each_pair's_order": {"agree": 1, "disagree": 0}, "mean_difference": -0.125, "mean_absolute_difference_as_percent_of_the_mean_size": 0.0, "mean_absolute_difference_in_changes_between_members_as_percent_of_their_mean_size": 13.5}}}, {"quantity": "shift from the substrate's own line, of a surface atom that the species has changed, in eV", "methods_and_checks": ["Plane-wave PAW DFT in VASP 6.6.1, as the difference of total energies with and without a core hole, corrected on a surface for the hole's periodic images. Each functional takes the same structure, which r²SCAN+rVV10 in our DFT code relaxed, mostly from a learned potential's proposal. Each element's binding energies are tied to one measured line, so the functionals' agreement on their size shows little, and it's their changes between members that test them. The runs have a frozen core, and on our test molecules r²SCAN's 2p shifts of Al, Si, P and S were on average 6 to 7% larger than all-electron PySCF's, by up to 0.6 eV, and some metals' were off by as large a share or more. A small shift whose initial- and final-state parts nearly cancel can be off by a larger one. A member with unlike atoms of an element gives the sort that its note names. Unless the quantity names an element, that atom can be of another element from one member to the next, as the one that binds comes first. Outside metals each face has its own zero, its vacuum level, so a change of binding energy between faces includes that of their potentials, and spectra wouldn't show it as it stands. Members can differ in their site and coverage, and their own records have the known errors."], "members": [{"member": "1", "note": "1s of surface O bonded to Si, and to In of the species; its sort is unchecked against measurements", "r²SCAN": -1.51, "HSE06": -1.49, "PBEsol": -1.39}, {"member": "2", "note": "1s of surface O bonded to Si, and to In of the species; the mean of 1 at -1.48 and 2 at -0.94 in r²SCAN; its sort is unchecked against measurements", "r²SCAN": -1.12, "HSE06": -1.09, "PBEsol": -1.02}], "agreement": {"margin": 0.1, "all methods": {"on_each_member's_sign": {"agree": 2, "disagree": 0}, "on_each_pair's_order": {"agree": 1, "disagree": 0}}, "HSE06 against r²SCAN": {"on_each_member's_sign": {"agree": 2, "disagree": 0}, "on_each_pair's_order": {"agree": 1, "disagree": 0}, "mean_difference": 0.025, "mean_absolute_difference_as_percent_of_the_mean_size": 1.9, "mean_absolute_difference_in_changes_between_members_as_percent_of_their_mean_size": 2.6}, "PBEsol against r²SCAN": {"on_each_member's_sign": {"agree": 2, "disagree": 0}, "on_each_pair's_order": {"agree": 1, "disagree": 0}, "mean_difference": 0.11, "mean_absolute_difference_as_percent_of_the_mean_size": 8.4, "mean_absolute_difference_in_changes_between_members_as_percent_of_their_mean_size": 5.1}}}]}